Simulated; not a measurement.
{"series": "Responses to fields and strains: AlN with 4 Ca on cation sites and 4 X on cation sites, in a cell of 48 formula units, as a film at 0% strain", "what_changes": "the element X", "about": "These values are gathered from the members' own records, and the series may have further members that aren't given here. A pair of members is compared in the methods that have both. The methods disagree on it if two put it in opposite orders, each by more than any stated margin, and it's otherwise too close to tell if one is within that margin. Signs are counted likewise. A percentage is null where the mean size is within the margin. Agreement between methods doesn't show that they're right.", "quantities": [{"quantity": "the wurtzite phase's static permittivity along c", "methods_and_checks": ["DFT, for one domain at 0 K, from structures that the learned potential PET-MAD proposed. Each functional has its own relaxations. Against measurements, the static permittivity of stress-free cells in r²SCAN+rVV10 had errors of −35 to +15% (9 values) in AlN and its alloys."], "members": [{"member": "Ti", "r²SCAN+rVV10": 11.31, "r²SCAN": 11.37, "PBEsol": 12.18, "LDA": 11.88}, {"member": "Zr", "r²SCAN+rVV10": 11.29, "r²SCAN": 11.33, "PBEsol": 12.11, "LDA": 11.83}, {"member": "Hf", "r²SCAN+rVV10": 10.94, "r²SCAN": 10.98, "PBEsol": 11.74, "LDA": 11.46}, {"member": "Si", "r²SCAN+rVV10": 9.95, "r²SCAN": 9.96, "PBEsol": 10.65, "LDA": 10.41}], "agreement": {"margin": 0.05, "all methods": {"on_each_member's_sign": {"agree": 4, "disagree": 0}, "on_each_pair's_order": {"agree": 5, "disagree": 0, "too_close_to_tell": 1}}, "r²SCAN against r²SCAN+rVV10": {"on_each_member's_sign": {"agree": 4, "disagree": 0}, "on_each_pair's_order": {"agree": 5, "disagree": 0, "too_close_to_tell": 1}, "mean_difference": 0.0375, "mean_absolute_difference_as_percent_of_the_mean_size": 0.3, "mean_absolute_difference_in_changes_between_members_as_percent_of_their_mean_size": 3.4}, "PBEsol against r²SCAN+rVV10": {"on_each_member's_sign": {"agree": 4, "disagree": 0}, "on_each_pair's_order": {"agree": 5, "disagree": 0, "too_close_to_tell": 1}, "mean_difference": 0.798, "mean_absolute_difference_as_percent_of_the_mean_size": 7.3, "mean_absolute_difference_in_changes_between_members_as_percent_of_their_mean_size": 12.0}, "LDA against r²SCAN+rVV10": {"on_each_member's_sign": {"agree": 4, "disagree": 0}, "on_each_pair's_order": {"agree": 5, "disagree": 0, "too_close_to_tell": 1}, "mean_difference": 0.523, "mean_absolute_difference_as_percent_of_the_mean_size": 4.8, "mean_absolute_difference_in_changes_between_members_as_percent_of_their_mean_size": 7.9}}}, {"quantity": "the wurtzite phase's e33, in C/m²", "methods_and_checks": ["DFT, for one domain at 0 K, from structures that the learned potential PET-MAD proposed. Each functional has its own relaxations. Against measurements, the constants e of stress-free cells in r²SCAN+rVV10 had errors of −13 to +24% (14 values) in AlN and its alloys."], "members": [{"member": "Ti", "r²SCAN+rVV10": 1.67, "r²SCAN": 1.62, "PBEsol": 1.78, "LDA": 1.87}, {"member": "Zr", "r²SCAN+rVV10": 1.73, "r²SCAN": 1.68, "PBEsol": 1.84, "LDA": 1.93}, {"member": "Hf", "r²SCAN+rVV10": 1.73, "r²SCAN": 1.67, "PBEsol": 1.83, "LDA": 1.91}, {"member": "Si", "r²SCAN+rVV10": 1.52, "r²SCAN": 1.46, "PBEsol": 1.59, "LDA": 1.67}], "agreement": {"margin": 0.015, "all methods": {"on_each_member's_sign": {"agree": 4, "disagree": 0}, "on_each_pair's_order": {"agree": 5, "disagree": 0, "too_close_to_tell": 1}}, "r²SCAN against r²SCAN+rVV10": {"on_each_member's_sign": {"agree": 4, "disagree": 0}, "on_each_pair's_order": {"agree": 5, "disagree": 0, "too_close_to_tell": 1}, "mean_difference": -0.055, "mean_absolute_difference_as_percent_of_the_mean_size": 3.3, "mean_absolute_difference_in_changes_between_members_as_percent_of_their_mean_size": 5.8}, "PBEsol against r²SCAN+rVV10": {"on_each_member's_sign": {"agree": 4, "disagree": 0}, "on_each_pair's_order": {"agree": 5, "disagree": 0, "too_close_to_tell": 1}, "mean_difference": 0.0975, "mean_absolute_difference_as_percent_of_the_mean_size": 5.9, "mean_absolute_difference_in_changes_between_members_as_percent_of_their_mean_size": 18.8}, "LDA against r²SCAN+rVV10": {"on_each_member's_sign": {"agree": 4, "disagree": 0}, "on_each_pair's_order": {"agree": 5, "disagree": 0, "too_close_to_tell": 1}, "mean_difference": 0.182, "mean_absolute_difference_as_percent_of_the_mean_size": 11.0, "mean_absolute_difference_in_changes_between_members_as_percent_of_their_mean_size": 24.6}}}, {"quantity": "the wurtzite phase's d33 with its plane clamped, in pm/V", "methods_and_checks": ["DFT, for one domain at 0 K, from structures that the learned potential PET-MAD proposed. Each functional has its own relaxations. Against measurements, the constants d of stress-free cells in r²SCAN+rVV10 had errors of −22 to +28% (9 values) in AlN and its alloys."], "members": [{"member": "Ti", "r²SCAN+rVV10": 5.62, "r²SCAN": 5.45, "PBEsol": 6.57, "LDA": 6.59}, {"member": "Zr", "r²SCAN+rVV10": 6.02, "r²SCAN": 5.82, "PBEsol": 7.0, "LDA": 7.06}, {"member": "Hf", "r²SCAN+rVV10": 5.96, "r²SCAN": 5.77, "PBEsol": 6.89, "LDA": 6.92}, {"member": "Si", "r²SCAN+rVV10": 4.56, "r²SCAN": 4.41, "PBEsol": 5.18, "LDA": 5.19}], "agreement": {"margin": 0.05, "all methods": {"on_each_member's_sign": {"agree": 4, "disagree": 0}, "on_each_pair's_order": {"agree": 5, "disagree": 0, "too_close_to_tell": 1}}, "r²SCAN against r²SCAN+rVV10": {"on_each_member's_sign": {"agree": 4, "disagree": 0}, "on_each_pair's_order": {"agree": 5, "disagree": 0, "too_close_to_tell": 1}, "mean_difference": -0.177, "mean_absolute_difference_as_percent_of_the_mean_size": 3.2, "mean_absolute_difference_in_changes_between_members_as_percent_of_their_mean_size": 3.6}, "PBEsol against r²SCAN+rVV10": {"on_each_member's_sign": {"agree": 4, "disagree": 0}, "on_each_pair's_order": {"agree": 6, "disagree": 0}, "mean_difference": 0.87, "mean_absolute_difference_as_percent_of_the_mean_size": 15.7, "mean_absolute_difference_in_changes_between_members_as_percent_of_their_mean_size": 23.3}, "LDA against r²SCAN+rVV10": {"on_each_member's_sign": {"agree": 4, "disagree": 0}, "on_each_pair's_order": {"agree": 6, "disagree": 0}, "mean_difference": 0.9, "mean_absolute_difference_as_percent_of_the_mean_size": 16.2, "mean_absolute_difference_in_changes_between_members_as_percent_of_their_mean_size": 26.3}}}, {"quantity": "the wurtzite phase's thickness coupling kt², in %", "methods_and_checks": ["DFT, for one domain at 0 K, from structures that the learned potential PET-MAD proposed. Each functional has its own relaxations. Against measurements, the coupling of stress-free cells in r²SCAN+rVV10 had errors of −4 to +94% (7 values) in AlN and its alloys."], "members": [{"member": "Ti", "r²SCAN+rVV10": 8.6, "r²SCAN": 8.1, "PBEsol": 9.8, "LDA": 10.5}, {"member": "Zr", "r²SCAN+rVV10": 9.5, "r²SCAN": 8.9, "PBEsol": 10.7, "LDA": 11.5}, {"member": "Hf", "r²SCAN+rVV10": 9.6, "r²SCAN": 9.0, "PBEsol": 10.8, "LDA": 11.5}, {"member": "Si", "r²SCAN+rVV10": 7.3, "r²SCAN": 6.8, "PBEsol": 8.0, "LDA": 8.6}], "agreement": {"margin": 0.15, "all methods": {"on_each_member's_sign": {"agree": 4, "disagree": 0}, "on_each_pair's_order": {"agree": 5, "disagree": 0, "too_close_to_tell": 1}}, "r²SCAN against r²SCAN+rVV10": {"on_each_member's_sign": {"agree": 4, "disagree": 0}, "on_each_pair's_order": {"agree": 5, "disagree": 0, "too_close_to_tell": 1}, "mean_difference": -0.55, "mean_absolute_difference_as_percent_of_the_mean_size": 6.3, "mean_absolute_difference_in_changes_between_members_as_percent_of_their_mean_size": 5.1}, "PBEsol against r²SCAN+rVV10": {"on_each_member's_sign": {"agree": 4, "disagree": 0}, "on_each_pair's_order": {"agree": 5, "disagree": 0, "too_close_to_tell": 1}, "mean_difference": 1.08, "mean_absolute_difference_as_percent_of_the_mean_size": 12.3, "mean_absolute_difference_in_changes_between_members_as_percent_of_their_mean_size": 19.2}, "LDA against r²SCAN+rVV10": {"on_each_member's_sign": {"agree": 4, "disagree": 0}, "on_each_pair's_order": {"agree": 5, "disagree": 0, "too_close_to_tell": 1}, "mean_difference": 1.78, "mean_absolute_difference_as_percent_of_the_mean_size": 20.3, "mean_absolute_difference_in_changes_between_members_as_percent_of_their_mean_size": 26.9}}}, {"quantity": "the wurtzite phase's C33, in GPa", "methods_and_checks": ["DFT, for one domain at 0 K, from structures that the learned potential PET-MAD proposed. Each functional has its own relaxations. Against measurements, the stiffness of stress-free cells in r²SCAN+rVV10 had errors of −16 to +14% (19 values) in AlN and its alloys."], "members": [{"member": "Ti", "r²SCAN+rVV10": 298.0, "r²SCAN": 298.0, "PBEsol": 272.0, "LDA": 283.0}, {"member": "Zr", "r²SCAN+rVV10": 288.0, "r²SCAN": 288.0, "PBEsol": 263.0, "LDA": 274.0}, {"member": "Hf", "r²SCAN+rVV10": 290.0, "r²SCAN": 290.0, "PBEsol": 265.0, "LDA": 276.0}, {"member": "Si", "r²SCAN+rVV10": 333.0, "r²SCAN": 332.0, "PBEsol": 307.0, "LDA": 321.0}], "agreement": {"margin": 1.5, "all methods": {"on_each_member's_sign": {"agree": 4, "disagree": 0}, "on_each_pair's_order": {"agree": 6, "disagree": 0}}, "r²SCAN against r²SCAN+rVV10": {"on_each_member's_sign": {"agree": 4, "disagree": 0}, "on_each_pair's_order": {"agree": 6, "disagree": 0}, "mean_difference": -0.25, "mean_absolute_difference_as_percent_of_the_mean_size": 0.1, "mean_absolute_difference_in_changes_between_members_as_percent_of_their_mean_size": 2.1}, "PBEsol against r²SCAN+rVV10": {"on_each_member's_sign": {"agree": 4, "disagree": 0}, "on_each_pair's_order": {"agree": 6, "disagree": 0}, "mean_difference": -25.5, "mean_absolute_difference_as_percent_of_the_mean_size": 8.4, "mean_absolute_difference_in_changes_between_members_as_percent_of_their_mean_size": 2.8}, "LDA against r²SCAN+rVV10": {"on_each_member's_sign": {"agree": 4, "disagree": 0}, "on_each_pair's_order": {"agree": 6, "disagree": 0}, "mean_difference": -13.8, "mean_absolute_difference_as_percent_of_the_mean_size": 4.5, "mean_absolute_difference_in_changes_between_members_as_percent_of_their_mean_size": 6.3}}}]}